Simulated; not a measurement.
{"material": "amorphous La₀.₇Y₀.₃O₁.₂₉N₀.₁₄ on 4H-SiC", "family": "amorphous insulators on GaN and silicon carbide", "design": {"channel": "4H-SiC", "host": "La", "guest": "Y", "share": 0.3, "nitrogen": 0.1}, "what": "band alignment of amorphous La₀.₇Y₀.₃O₁.₂₉N₀.₁₄ on 4H-SiC(0001)", "method": "The line-up is the mean of 10 stacks in r²SCAN, and the insulator's edges are the median of 6 vibrating cells in dielectric-dependent PBE0. All were quenched with the learned potential PET-MAD. The channel's edges are HSE06's, with spin–orbit coupling. The code is our DFT code, but for the channel's lattice and spin–orbit shift and the permittivity, which are VASP's. The interfaces are abrupt, with no interlayer. A stack has a gap if r²SCAN gives it over 0.3 eV at its one k-point. The others are averaged in, and the barriers are unsound if they are the majority. The optical permittivity is from r²SCAN in VASP.", "check_against_measurements": {"summary": "Barriers for holes were compared with 18 photoemission values from three groups, mostly of simple oxides on GaN. A change of insulator within one group's values was 0.63 eV off, against 1.03 eV for predicting no change, but among the metal oxides alone it was hardly better than predicting no change. Barriers for electrons failed the same check (1.6 eV off, no better than no change), and oxynitrides, the interface's own dipole and the other properties are unchecked.", "properties": {"barrier for holes": {"bar": "missed, with an error in a change of 0.63 eV, where 0.5 was allowed and predicting no change gives 1.03", "least_change_taken_as_resolved": "0.65 eV"}}, "failed": {"barrier for electrons": "an error in a change of 1.63 eV, against a bar of 0.50 and 1.60 for predicting no change"}}, "known_limit": "Against 12 measured cases on GaN and SiC, ten of this method's conduction edges were within about 0.8 eV, as often high as low. MgO's was about 3 eV too low, and that of an oxide of Al and Ti 1.5 eV too high. So a change in the barrier for electrons between insulators was no better than predicting none.", "caveats": ["By our own rule, a cell is partly crystallised if its cations' strongest Bragg peak is over half a perfect crystal's. Glassy ones have 0.15 to 0.4 of it, and some lie between.", "The hybrid's gaps of these glasses can miss those of real films by about 2 eV either way. Silica's is 9.9 eV against a measured 8.9 (Afanas'ev and Stesmans, 2000), and MgO's barriers on GaN are 2.3 eV for holes and 0.1 for electrons, against a measured 1.2 and 2.8 (Supardan and colleagues, 2019)."], "caution": "Some of these results are doubtful; see the notes after them.", "percent_of_stacks_with_a_gap": 100.0, "channel_gap_ev": 3.137, "values": {"electron_barrier_ev": 0.035, "hole_barrier_ev": 0.472, "insulator_gap_ev": 3.644, "density_g_cm3": 5.571, "optical_permittivity": 4.321}, "standard_errors_of_sampling": {"electron_barrier_ev": 0.146, "hole_barrier_ev": 0.108, "insulator_gap_ev": 0.082, "density_g_cm3": 0.044, "optical_permittivity": 0.049}, "partly_crystallised_but_counted_with_the_rest": {"stacks": "7 of 10", "cells_of_the_glass": "0 of 6"}, "definitions": "The barrier for holes is the channel's valence edge less the insulator's, and that for electrons is the insulator's conduction edge less the channel's. By our own rule, the glass's valence edge passes over one filled level for every 20 anions, which in oxides usually puts it 0.2 to 0.7 eV under the highest, and with nitrogen can put it further. Its conduction edge passes over up to as many empty levels that are spread over fewer than ten atoms.", "notes_on_the_results": {"caveats": ["Half or more of this design's stacks partly crystallised, so its mean barriers aren't those of a wholly amorphous insulator."]}, "run_times": ["r²SCAN and HSE06 on the channel's crystal in our DFT code (8 atoms): 8 s on 16 vCPUs (Intel Xeon).", "melt, quench and vibrations of the glass with PET-MAD, 6 runs (97 atoms): 717 to 2,381 s each on 4 vCPUs (AMD EPYC, Intel Xeon).", "r²SCAN relaxation of the glass in our DFT code, 6 runs (97 atoms): 294 to 892 s each on 16 vCPUs (AMD EPYC, Intel Xeon).", "levels of the glass in our DFT code, once with HSE06 and twice with dielectric-dependent PBE0, 6 runs (97 atoms): 298 to 905 s each on 16 vCPUs (AMD EPYC, Intel Xeon).", "melt and quench of the insulator on the channel with PET-MAD, 10 runs (267 atoms): 892 to 1,541 s each on 16 vCPUs (AMD EPYC, Intel Xeon).", "r²SCAN relaxation of the stack in our DFT code, 10 runs (363 atoms): 247 to 696 s each on 16 vCPUs (AMD EPYC, Intel Xeon)."]}